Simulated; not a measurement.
{"formula": "Rb2PbCdF6", "space_group": "Fm-3m", "property": "Bader charges", "method": {"name": "r²SCAN, with Bader's analysis of the density", "program": "our DFT code", "known_error": "In our tests on over 100 crystals, our DFT code's and VASP's mean charges of an element differed by 0.01 e in the median, and by about 0.3 e at most, in perchlorates, where our DFT code's match a calculation with all the electrons."}, "notes": ["A Bader charge is not an oxidation state: in a salt it's usually smaller, and in an alloy it also counts how the atoms share the space.", "Our own script averages the atoms' charges, and gives any maximum of the density on a bond between two like atoms of a non-metal or metalloid to those atoms.", "The values leave out spin–orbit coupling.", "The remaining notes are on the crystal's structure and ground state.", "Without spin–orbit coupling, the gap in r²SCAN of a halide of Tl or Pb is typically about 10% too narrow.", "With spin–orbit coupling a gap in r²SCAN is usually too narrow, so it needn't be nearer the real one than the gap without."], "structure": {"cell": {"a": 9.205}, "sites": [["Rb", "8c", 0.25, 0.25, 0.25], ["Pb", "4a", 0, 0, 0], ["Cd", "4b", 0.5, 0.5, 0.5], ["F", "24e", 0.26, 0, 0]], "relaxed_in": "r²SCAN", "starting_structure": "a calculated one from the Alexandria database"}, "values": {"mean_charges_e": {"Rb": 0.92, "Pb": 1.59, "Cd": 1.48, "F": -0.82}, "mean_basin_volumes_Å3": {"Rb": 28.3, "Pb": 20.5, "Cd": 13.9, "F": 17.3}}, "ground_state": {"method": "r²SCAN", "program": "our DFT code", "energy_above_hull_meV_per_atom": 33, "magnetic_order": "none"}, "run_times": {"this_property": ["Our DFT code, r²SCAN single point with Bader charges (10 atoms, 6×6×6 k-mesh): 8 s on 4 vCPUs (Intel Xeon)."]}}